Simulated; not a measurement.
{"formula": "MgRuBi", "space_group": "I4/mmm", "property": "optical response and colour of a metal", "method": {"name": "r²SCAN", "program": "dft", "known_error": "In our tests on 21 metals, its reflectance near 633 nm missed the measured one by 4 percentage points in the median, but by 19 to 28 in copper, TiN and AuAl₂, and in an earlier test by 38 in VN."}, "notes": ["The spectrum is that of independent particles, without local fields or spin–orbit coupling. The free electrons' damping isn't calculated, but taken as 0.1 eV. The transitions between bands are smeared by 0.1 eV, and their lifetimes, which would smooth peaks and dips, are left out.", "A reflectance is a flat surface's at normal incidence, and the colour is that of its mirror reflection in daylight. They and ε are means over polarisations. The film is free-standing and has that mean ε, and the sunlight is AM1.5G. The sphere is far smaller than the wavelength, and a value for a range is a mean over photon energy. The dip is the lowest clear local minimum from 390 to 750 nm, and its place is only rough.", "The lowest plasmon is taken as the first energy at which ε₁ rises through zero with an ε₂ under 2, or under 5 if that zero is sharp. The strongest peak of energy loss can lie far higher. Over 8 eV ε₁ often grazes zero, so the plasmon can be many eV wide, and another zero could have counted. Its energy hasn't been tested against measurement."], "values": {"unscreened_plasma_energy_of_free_electrons_eV": 2.68, "least_unscreened_plasma_energy_over_polarisations_eV": 2.22, "polarisation_of_plasmon_and_onset": "across c", "lowest_plasmon_eV": 17.41, "interband_onset_eV": null, "reflectance_percent": {"450 nm": 45, "550 nm": 49, "633 nm": 50, "650 nm": 49}, "permittivity_at_633_nm": {"ε1": 12, "ε2": 24}, "dip_in_reflectance": {"wavelength_nm": 490, "reflectance_percent": 40}, "interband_ε2": {"0.5 eV": 7.1, "0.75 eV": 6.2, "1 eV": 11, "1.25 eV": 17, "1.5 eV": 16, "2 eV": 24, "3 eV": 12, "5 eV": 12}, "colour_CIELAB": {"L*": 75, "a*": 1, "b*": 6, "C*": 6}, "sunlight_absorbed_by_an_opaque_piece_percent": 55, "daylight_through_a_10_nm_film_percent": 26, "width_of_hyperbolic_range_eV": 0.0, "absorption_of_a_small_sphere_in_water_um2_per_um3": {"400 to 700 nm": 13, "700 to 1350 nm": 3.8}, "mean_interband_ε2_from_800_to_2500_nm": 11}, "structure": {"cell": {"a": 4.416, "c": 12.718}, "sites": [["Mg", "4e", 0, 0, 0.1205], ["Ru", "4c", 0, 0.5, 0], ["Bi", "4e", 0, 0, 0.3626]], "relaxed_in": "r²SCAN", "starting_structure": "a calculated one from the Alexandria database"}, "ground_state": {"method": "r²SCAN", "program": "dft", "energy_above_hull_meV_per_atom": 41, "magnetic_order": "none"}, "notes_on_the_results": {"notes": ["The free electrons' plasma energy is 2.68 eV (2.9 across c and 2.2 along c). The plasmon is given for light polarised across c, where the crystal conducts best. That polarisation's ε₁ first rises through zero at 0.63 eV, but with an ε₂ of 12 that is too damped to count as a plasmon. The lowest zero that is sharp, or has little loss, is the plasmon at 17.41 eV.", "Up to 8 eV, the mean ε₂ of the transitions between bands has local peaks of 24 at 2.0 eV and 12 at 4.4 eV. For light polarised across c, the ε₂ of the transitions between bands is already over 1 at 0.3 eV, the lowest energy that is looked at, so no onset is given. A clear window, in which it stays under 1 just above the plasmon, is looked for only where the plasmon lies under 5 eV.", "At 633 nm, by axis, ε is 14 + 29i across c and 8.5 + 12i along c. Depending on the polarisation, it reflects 55% across c and 40% along c, a contrast of 15 points.", "Between 0.5 and 5 eV, a small sphere of it in water absorbs with its most prominent peak at 2.45 eV, where its cross-section for each volume is 16 μm² per μm³ and ε is −0.09 + 13i for the polarisation that absorbs most. By 5 eV that cross-section has risen further, to 41. The sphere's plasmon needs ε₁ near −3.5 and a small ε₂.", "From 4.92 eV to 5.39 eV, ε₁ is negative for one polarisation and positive for another, and that is the widest of several such stretches. But to count as hyperbolic it has to be larger in size than ε₂ in both, and no such range is 0.05 eV wide. Within that stretch it comes nearest at 4.99 eV, where ε is 1.2 + 9.2i across c and −2.4 + 18i along c."]}, "run_times": {"this_property": ["r²SCAN single point with independent-particle optics (6 atoms, 512 k-points, 88 bands, k·p interpolation between the k-points): 54 s on 4 vCPUs (AMD EPYC)."]}}